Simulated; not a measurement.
{"formula": "Ba6Hf5S16", "space_group": "I4/mmm", "property": "Seebeck coefficient against doping and temperature", "of": {"carriers": "electrons"}, "method": {"name": "Boltzmann equation at a constant relaxation time, on r²SCAN's bands with spin–orbit coupling and without rVV10", "program": "The DFT code and BoltzTraP2 26.3.1", "known_error": "In our tests on 18 doped crystals with gaps under 1 eV in r²SCAN, it missed 76 measured coefficients by 24 μV/K in the median, and nine in ten by under 100. Our checks add no k-points between the lines that a note describes, so a value can occasionally be off by several times what they show, above all where many bands cross near an edge, as in a supercell."}, "notes": ["Each mass is that of one parabolic band with as many electrons and the same conductivity or Seebeck coefficient. Those are of the electrons alone, and count the undoped crystal's own among them.", "While one sign of carrier conducts, the coefficient depends on how the relaxation time changes with energy, and not on its length. The second set of values has scattering in proportion to the density of states, which in doped crystals missed measurements by more, nearly always falling short, and sometimes had the wrong sign.", "Doping only moves the Fermi level in the static crystal's bands, which is crude at 10²¹ per cm³. Phonon drag and polarons are left out, and whether the crystal can be so doped or so heated isn't calculated."], "caution": "Some of these results are doubtful; see the notes after them.", "structure": {"cell": {"a": 4.968, "c": 55.343}, "sites": [["Ba", "4e", 0, 0, 0.2821], ["Ba", "4e", 0, 0, 0.3672], ["Ba", "4e", 0, 0, 0.4555], ["Hf", "2a", 0, 0, 0], ["Hf", "4e", 0, 0, 0.0903], ["Hf", "4e", 0, 0, 0.1813], ["S", "4c", 0, 0.5, 0], ["S", "4e", 0, 0, 0.045], ["S", "4e", 0, 0, 0.135], ["S", "4e", 0, 0, 0.2261], ["S", "8g", 0, 0.5, 0.0897], ["S", "8g", 0, 0.5, 0.1788]], "relaxed_in": "r²SCAN+rVV10", "starting_structure": "a calculated one from the Materials Project"}, "values": {"net_doping_per_cm3": [1e+18, 1e+19, 1e+20, 1e+21], "seebeck_coefficient_microvolt_per_K": {"300 K": [-402, -205, -51, null], "600 K": [-471, -275, -103, null], "900 K": [-441, -326, -151, null]}, "seebeck_coefficient_with_scattering_by_density_of_states_microvolt_per_K": {"300 K": [-392, -196, -22, null], "600 K": [-448, -249, -56, null], "900 K": [-451, -281, -86, null]}, "seebeck_coefficient_by_axis_microvolt_per_K": {"a": {"300 K": [-402, -205, -51, null], "600 K": [-471, -274, -103, null], "900 K": [-441, -326, -150, null]}, "c": {"300 K": [-306, -112, -245, null], "600 K": [-729, -576, -466, null], "900 K": [-481, -644, -411, null]}}, "conductivity_over_relaxation_time_1e18_per_ohm_m_s": {"300 K": [0.095, 0.94, 8.5, null], "600 K": [0.09, 0.89, 8.2, null], "900 K": [0.12, 0.84, 7.7, null]}, "conductivity_over_relaxation_time_by_axis_1e18_per_ohm_m_s": {"a": {"300 K": [0.14, 1.4, 13, null], "600 K": [0.13, 1.3, 12, null], "900 K": [0.17, 1.3, 11, null]}, "c": {"300 K": [0.00011, 0.00074, 0.0022, null], "600 K": [0.00011, 0.0011, 0.03, null], "900 K": [0.00078, 0.0051, 0.097, null]}}, "undoped_seebeck_coefficient_microvolt_per_K": {"600 K": -514, "900 K": -344}, "undoped_seebeck_coefficient_with_scattering_by_density_of_states_microvolt_per_K": {"600 K": -745, "900 K": -496}, "undoped_seebeck_coefficient_by_axis_microvolt_per_K": {"a": {"600 K": -516, "900 K": -345}, "c": {"600 K": 632, "900 K": null}}, "undoped_conductivity_over_relaxation_time_1e18_per_ohm_m_s": {"600 K": 0.0025, "900 K": 0.065}, "undoped_conductivity_over_relaxation_time_by_axis_1e18_per_ohm_m_s": {"a": {"600 K": 0.0037, "900 K": 0.097}, "c": {"600 K": 1.4e-05, "900 K": 0.00063}}, "undoped_carriers_of_each_sign_per_cm3": {"600 K": 2.3e+16, "900 K": 6.5e+17}, "fermi_level_above_the_conduction_band_bottom_eV": {"300 K": [-0.06, 0.0, 0.16, null], "600 K": [-0.17, -0.05, 0.15, null], "900 K": [-0.28, -0.12, 0.12, null]}, "conductivity_mass_in_electron_masses": {"300 K": [0.3, 0.3, 0.33, null], "600 K": [0.31, 0.32, 0.34, null], "900 K": [0.34, 0.34, 0.37, null]}, "seebeck_mass_in_electron_masses": {"300 K": [0.49, 0.47, 0.37, null], "600 K": [0.42, 0.42, 0.4, null], "900 K": [0.42, 0.42, 0.44, null]}, "highest_power_factor_over_relaxation_time_1e10_W_per_m_K2_s": {"300 K": 4.1, "600 K": 13, "900 K": 25}, "doping_at_that_power_factor_per_cm3": {"300 K": 2e+19, "600 K": 8e+20, "900 K": 9e+20}, "seebeck_coefficient_at_that_power_factor_microvolt_per_K": {"300 K": -167, "600 K": -55, "900 K": -76}, "with_a_coefficient_of_at_least_100_microvolt_per_K": {"highest_power_factor_over_relaxation_time_1e10_W_per_m_K2_s": {"600 K": 9.1, "900 K": 20}, "doping_at_that_power_factor_per_cm3": {"600 K": 5e+19, "900 K": 3e+20}, "seebeck_coefficient_at_that_power_factor_microvolt_per_K": {"600 K": -151, "900 K": -100}}, "gap_of_these_bands_eV": 0.85}, "ground_state": {"method": "r²SCAN+rVV10", "program": "dft", "energy_above_hull_meV_per_atom": 17, "magnetic_order": "none"}, "notes_on_the_results": {"notes": ["The undoped crystal's own electrons and holes change the coefficient by 10 μV/K or more up to 10¹⁸ per cm³ at 900 K, and the second set's often at heavier doping and lower temperature too. Those values hang on the gap, and on giving electrons and holes the same relaxation time. r²SCAN usually makes a gap too narrow. HSE06 gives these bands a gap of 1.32 eV.", "The bands have a gap of 0.85 eV, against a gap of 0.87 eV without spin–orbit coupling.", "The sums count the calculated bands' states within 1.2 eV of the band edges, with BoltzTraP2's limit on the Fermi function's argument (fd._FD_XMAX) set to 60. For the second set, our script finds the mean squared velocity at each energy in bins of 0.005 meV, on up to eight randomly shifted k-meshes.", "BoltzTraP2 interpolated the bands from 496 k-points that symmetry leaves distinct, and misses further points near the edges by about 1 meV. The crystal's lattice planes lie up to 27.7 Å apart, so each k-point near a band edge was put on a line of 16 across the zone, at right angles to those planes. As a check, the sums were repeated with lines of half as many, and with a Fourier series that is smoother from one line to the next, each time with other random shifts. That changes the given tables of Seebeck coefficients and conductivities by 3% or less, with a coefficient's size taken as at least 86 μV/K and at most 500. Any that it changes by over 5%, or doesn't give, is null, as is an axis's coefficient wherever its conductivity is. So is any mass or power factor that rests on one, or itself changes by over 10%, or whose best doping isn't settled.", "The undoped values hang on the gap, and the coefficient above all on the assumption that electrons and holes have the same relaxation time. At 600 K they hold only for a perfect crystal, since a real one's defects can outnumber so few carriers. At 300 K so few carriers cross the gap that they aren't given.", "A Seebeck coefficient is also null where the Fermi level would lie over 0.5 eV beyond the gap, which wasn't calculated.", "The values without an axis are for grains of all orientations side by side. It can conduct under 5% as well along c as it does at best, so the coefficient there is of little use, and a few carriers of the other sign can set it.", "The highest power factor is sought among the dopings of 10¹⁷ to 10²¹ per cm³ that give the coefficient the carriers' own sign, and leave the Fermi level within 0.5 eV of the gap. At 600 and 900 K it is still rising at one of those limits. At 600 and 900 K its coefficient is under 100 μV/K in size, so the carriers' own conduction of heat would leave a poor thermoelectric.", "The remaining notes are on the crystal's structure and ground state.", "At its size, the gap in r²SCAN+rVV10 is typically 20 to 40% too narrow, by our tests, and can be under half the real one."]}, "run_times": {"this_property": ["r²SCAN single point (27 atoms, 25 k-points): 20 s on 4 vCPUs (AMD EPYC).", "r²SCAN single point (27 atoms, 81 k-points): 13 s on 16 vCPUs (AMD EPYC).", "r²SCAN single point with band energies, 3 runs (27 atoms, 49 k-points): from 10 s (bands at 5 k-points) to 35 s (bands at 21 k-points) on 16 vCPUs, summing to 66 s.", "r²SCAN+SOC single point with band energies, 3 runs (27 atoms, 49 k-points): from 68 s (bands at 15 k-points) to 3.2 min (bands at 87 k-points) on 16 vCPUs (Intel Xeon), summing to 6.0 min.", "r²SCAN+SOC single point with band energies, 3 runs (27 atoms, 49 k-points, bands at 137 k-points): 3.8 to 7.8 min each on 16 vCPUs (Intel Xeon), summing to 18 min.", "BoltzTraP2, band interpolation and Boltzmann transport, 3 runs (27 atoms, 23 bands): from 11 s (278 irreducible k-points) to 62 s (496 irreducible k-points) on 4 vCPUs (AMD EPYC), summing to 1.9 min.", "Together these used 7.0 vCPU-hours."]}}